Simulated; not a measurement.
{"series": "Cl replaced by F, on Si(100)-(2×1), with one Cl on each dimer atom", "what_changes": "the coverage", "about": "These values are gathered from the members' own records, and the series may have further members that aren't given here. A pair of members is compared in the methods that have both. The methods disagree on it if two put it in opposite orders, each by more than any stated margin, and it's otherwise too close to tell if one is within that margin. Signs are counted likewise. A percentage is null where the mean size is within the margin. Agreement between methods doesn't show that they're right.", "quantities": [{"quantity": "the mean energy of Cl(surface) + HF(g) → F(surface) + HCl(g), in eV", "methods_and_checks": ["r²SCAN+rVV10, on the lowest structures that a search on learned potentials and DFT's relaxations found. A mean or a change counts from the starting surface. RPBE, rev-vdW-DF2 and HSE06 are single points on the r²SCAN+rVV10 structures and lattice, and of those only rev-vdW-DF2 has dispersion. The cell keeps the untreated lattice, so a modified layer can be strained. Energies have no zero-point, thermal or spin–orbit terms, and none is a barrier. Against measurements, r²SCAN+rVV10 overbound atoms on metals by a mean 12% of their bonds (28% for halogens), where RPBE erred by 5%, and its shifts of levels were off by 38%. Both missed our marks. No binding energy was checked on a semiconductor."], "members": [{"member": "0.8 per nm², or 1/8 for each (1×1) cell of the unreconstructed face", "note": "The added atoms lie on the surface, and break none of its back bonds.", "r²SCAN+rVV10": -0.18, "RPBE": -0.28, "rev-vdW-DF2": -0.13, "HSE06": -0.21}, {"member": "1.7 per nm², or 1/4 for each (1×1) cell of the unreconstructed face", "note": "The added atoms lie on the surface, and break none of its back bonds.", "r²SCAN+rVV10": -0.18, "RPBE": -0.27, "rev-vdW-DF2": -0.13, "HSE06": -0.21}, {"member": "3.4 per nm², or 1/2 for each (1×1) cell of the unreconstructed face", "note": "The added atoms lie on the surface, and break none of its back bonds.", "r²SCAN+rVV10": -0.18, "RPBE": -0.26, "rev-vdW-DF2": -0.13, "HSE06": -0.2}, {"member": "5.1 per nm², or 3/4 for each (1×1) cell of the unreconstructed face", "note": "The added atoms lie on the surface, and break none of its back bonds.", "r²SCAN+rVV10": -0.17, "RPBE": -0.25, "rev-vdW-DF2": -0.13, "HSE06": -0.19}, {"member": "6.8 per nm², or 1 for each (1×1) cell of the unreconstructed face", "note": "The added atoms lie on the surface, and break none of its back bonds.", "r²SCAN+rVV10": -0.17, "RPBE": -0.23, "rev-vdW-DF2": -0.13, "HSE06": -0.19}], "agreement": {"margin": 0.03, "all methods": {"on_each_member's_sign": {"agree": 5, "disagree": 0}, "on_each_pair's_order": {"agree": 0, "disagree": 0, "too_close_to_tell": 10}}, "RPBE against r²SCAN+rVV10": {"on_each_member's_sign": {"agree": 5, "disagree": 0}, "on_each_pair's_order": {"agree": 0, "disagree": 0, "too_close_to_tell": 10}, "mean_difference": -0.082, "mean_absolute_difference_as_percent_of_the_mean_size": 46.6, "mean_absolute_difference_in_changes_between_members_as_percent_of_their_mean_size": null}, "rev-vdW-DF2 against r²SCAN+rVV10": {"on_each_member's_sign": {"agree": 5, "disagree": 0}, "on_each_pair's_order": {"agree": 0, "disagree": 0, "too_close_to_tell": 10}, "mean_difference": 0.046, "mean_absolute_difference_as_percent_of_the_mean_size": 26.1, "mean_absolute_difference_in_changes_between_members_as_percent_of_their_mean_size": null}, "HSE06 against r²SCAN+rVV10": {"on_each_member's_sign": {"agree": 5, "disagree": 0}, "on_each_pair's_order": {"agree": 0, "disagree": 0, "too_close_to_tell": 10}, "mean_difference": -0.024, "mean_absolute_difference_as_percent_of_the_mean_size": 13.6, "mean_absolute_difference_in_changes_between_members_as_percent_of_their_mean_size": null}}}, {"quantity": "the rise of the vacuum level over the slab's inside, in eV", "methods_and_checks": ["r²SCAN+rVV10, on the lowest structures that a search on learned potentials and DFT's relaxations found. A mean or a change counts from the starting surface. RPBE, rev-vdW-DF2 and HSE06 are single points on the r²SCAN+rVV10 structures and lattice, and of those only rev-vdW-DF2 has dispersion. The cell keeps the untreated lattice, so a modified layer can be strained. Energies have no zero-point, thermal or spin–orbit terms, and none is a barrier. Against measurements, r²SCAN+rVV10 overbound atoms on metals by a mean 12% of their bonds (28% for halogens), where RPBE erred by 5%, and its shifts of levels were off by 38%. Both missed our marks. No binding energy was checked on a semiconductor."], "members": [{"member": "0.8 per nm², or 1/8 for each (1×1) cell of the unreconstructed face", "r²SCAN+rVV10": 0.05, "RPBE": 0.05, "rev-vdW-DF2": 0.05, "HSE06": 0.06}, {"member": "1.7 per nm², or 1/4 for each (1×1) cell of the unreconstructed face", "r²SCAN+rVV10": 0.11, "RPBE": 0.11, "rev-vdW-DF2": 0.11, "HSE06": 0.12}, {"member": "3.4 per nm², or 1/2 for each (1×1) cell of the unreconstructed face", "r²SCAN+rVV10": 0.22, "RPBE": 0.22, "rev-vdW-DF2": 0.23, "HSE06": 0.24}, {"member": "5.1 per nm², or 3/4 for each (1×1) cell of the unreconstructed face", "r²SCAN+rVV10": 0.37, "RPBE": 0.36, "rev-vdW-DF2": 0.38, "HSE06": 0.4}, {"member": "6.8 per nm², or 1 for each (1×1) cell of the unreconstructed face", "r²SCAN+rVV10": 0.53, "RPBE": 0.5, "rev-vdW-DF2": 0.54, "HSE06": 0.57}], "agreement": {"margin": 0.03, "all methods": {"on_each_member's_sign": {"agree": 5, "disagree": 0}, "on_each_pair's_order": {"agree": 10, "disagree": 0}}, "RPBE against r²SCAN+rVV10": {"on_each_member's_sign": {"agree": 5, "disagree": 0}, "on_each_pair's_order": {"agree": 10, "disagree": 0}, "mean_difference": -0.008, "mean_absolute_difference_as_percent_of_the_mean_size": 3.1, "mean_absolute_difference_in_changes_between_members_as_percent_of_their_mean_size": 5.7}, "rev-vdW-DF2 against r²SCAN+rVV10": {"on_each_member's_sign": {"agree": 5, "disagree": 0}, "on_each_pair's_order": {"agree": 10, "disagree": 0}, "mean_difference": 0.006, "mean_absolute_difference_as_percent_of_the_mean_size": 2.3, "mean_absolute_difference_in_changes_between_members_as_percent_of_their_mean_size": 2.5}, "HSE06 against r²SCAN+rVV10": {"on_each_member's_sign": {"agree": 5, "disagree": 0}, "on_each_pair's_order": {"agree": 10, "disagree": 0}, "mean_difference": 0.022, "mean_absolute_difference_as_percent_of_the_mean_size": 8.6, "mean_absolute_difference_in_changes_between_members_as_percent_of_their_mean_size": 6.6}}}, {"quantity": "the energy to take off SiF(g), in eV", "methods_and_checks": ["r²SCAN+rVV10. Each value is one local removal from the lowest structure that a search found, with ligands from within 5 Å. What stays behind was only relaxed, so a value is an upper bound, and can jump by several eV between members with the atom that was within reach and how well its hole heals. All the methods share those structures, so their agreement doesn't make such a jump a trend in etching. None has been checked against a measurement. RPBE, rev-vdW-DF2 and HSE06 are single points on the r²SCAN+rVV10 structures and lattice, and of those only rev-vdW-DF2 has dispersion. The cell keeps the untreated lattice, so a modified layer can be strained. Energies have no zero-point, thermal or spin–orbit terms, and none is a barrier."], "members": [{"member": "0.8 per nm², or 1/8 for each (1×1) cell of the unreconstructed face", "note": "Bonds cut: 3 Si–Si. It had 1 of its 1 ligand already. With the rest in its lowest known form it would be 6.07 eV in r²SCAN+rVV10.", "r²SCAN+rVV10": 6.18, "RPBE": 5.15, "rev-vdW-DF2": 5.64, "HSE06": 6.02}, {"member": "1.7 per nm², or 1/4 for each (1×1) cell of the unreconstructed face", "note": "Bonds cut: 3 Si–Si. It had 1 of its 1 ligand already.", "r²SCAN+rVV10": 6.16, "RPBE": 5.13, "rev-vdW-DF2": 5.67, "HSE06": 5.93}, {"member": "3.4 per nm², or 1/2 for each (1×1) cell of the unreconstructed face", "note": "Bonds cut: 3 Si–Si. It had 1 of its 1 ligand already.", "r²SCAN+rVV10": 6.11, "RPBE": 5.15, "rev-vdW-DF2": 5.58, "HSE06": 6.0}, {"member": "5.1 per nm², or 3/4 for each (1×1) cell of the unreconstructed face", "note": "Bonds cut: 3 Si–Si. It had 1 of its 1 ligand already.", "r²SCAN+rVV10": 6.08, "RPBE": 5.16, "rev-vdW-DF2": 5.56, "HSE06": 5.98}, {"member": "6.8 per nm², or 1 for each (1×1) cell of the unreconstructed face", "note": "Bonds cut: 3 Si–Si. It had 1 of its 1 ligand already.", "r²SCAN+rVV10": 6.08, "RPBE": 5.12, "rev-vdW-DF2": 5.54, "HSE06": 5.99}], "agreement": {"margin": 0.03, "all methods": {"on_each_member's_sign": {"agree": 5, "disagree": 0}, "on_each_pair's_order": {"agree": 0, "disagree": 3, "too_close_to_tell": 7}}, "RPBE against r²SCAN+rVV10": {"on_each_member's_sign": {"agree": 5, "disagree": 0}, "on_each_pair's_order": {"agree": 0, "disagree": 0, "too_close_to_tell": 10}, "mean_difference": -0.98, "mean_absolute_difference_as_percent_of_the_mean_size": 16.0, "mean_absolute_difference_in_changes_between_members_as_percent_of_their_mean_size": 103.6}, "rev-vdW-DF2 against r²SCAN+rVV10": {"on_each_member's_sign": {"agree": 5, "disagree": 0}, "on_each_pair's_order": {"agree": 6, "disagree": 0, "too_close_to_tell": 4}, "mean_difference": -0.524, "mean_absolute_difference_as_percent_of_the_mean_size": 8.6, "mean_absolute_difference_in_changes_between_members_as_percent_of_their_mean_size": 42.9}, "HSE06 against r²SCAN+rVV10": {"on_each_member's_sign": {"agree": 5, "disagree": 0}, "on_each_pair's_order": {"agree": 1, "disagree": 3, "too_close_to_tell": 6}, "mean_difference": -0.138, "mean_absolute_difference_as_percent_of_the_mean_size": 2.3, "mean_absolute_difference_in_changes_between_members_as_percent_of_their_mean_size": 121.4}}}, {"quantity": "the mean energy of Cl(surface) + HF(g) → F(surface) + HCl(g), with the RPA, in eV", "methods_and_checks": ["r²SCAN+rVV10, as for the other mean energy. The RPA is exact exchange and the random-phase approximation's correlation on PBEsol's orbitals, in the DFT code, as single points without spin on the r²SCAN+rVV10 structures, and rSE adds renormalised single excitations. The slabs have one shifted k-point, or 2×2 where that needed a large correction, and 10 Å or more of vacuum, and the response a cutoff of 200 eV, with the DFT code's own corrections for the mesh and that cutoff. A 2×2 mesh moved three such energies by at most 2%, and six with large corrections by 1 to 22% (about 0.02 eV at most). 400 eV moved three on Si(100) by about 1%. These values haven't been checked against measurements."], "members": [{"member": "0.8 per nm², or 1/8 for each (1×1) cell of the unreconstructed face", "r²SCAN+rVV10": -0.18, "RPA": -0.14, "RPA+rSE": -0.24}, {"member": "1.7 per nm², or 1/4 for each (1×1) cell of the unreconstructed face", "r²SCAN+rVV10": -0.18, "RPA": -0.14, "RPA+rSE": -0.24}, {"member": "3.4 per nm², or 1/2 for each (1×1) cell of the unreconstructed face", "r²SCAN+rVV10": -0.18, "RPA": -0.15, "RPA+rSE": -0.25}, {"member": "5.1 per nm², or 3/4 for each (1×1) cell of the unreconstructed face", "r²SCAN+rVV10": -0.17, "RPA": -0.15, "RPA+rSE": -0.25}, {"member": "6.8 per nm², or 1 for each (1×1) cell of the unreconstructed face", "r²SCAN+rVV10": -0.17, "RPA": -0.15, "RPA+rSE": -0.25}], "agreement": {"margin": 0.03, "all methods": {"on_each_member's_sign": {"agree": 5, "disagree": 0}, "on_each_pair's_order": {"agree": 0, "disagree": 0, "too_close_to_tell": 10}}, "RPA against r²SCAN+rVV10": {"on_each_member's_sign": {"agree": 5, "disagree": 0}, "on_each_pair's_order": {"agree": 0, "disagree": 0, "too_close_to_tell": 10}, "mean_difference": 0.03, "mean_absolute_difference_as_percent_of_the_mean_size": 17.0, "mean_absolute_difference_in_changes_between_members_as_percent_of_their_mean_size": null}, "RPA+rSE against r²SCAN+rVV10": {"on_each_member's_sign": {"agree": 5, "disagree": 0}, "on_each_pair's_order": {"agree": 0, "disagree": 0, "too_close_to_tell": 10}, "mean_difference": -0.07, "mean_absolute_difference_as_percent_of_the_mean_size": 39.8, "mean_absolute_difference_in_changes_between_members_as_percent_of_their_mean_size": null}}}, {"quantity": "the energy to take off SiF₂(g), in eV", "methods_and_checks": ["r²SCAN+rVV10. Each value is one local removal from the lowest structure that a search found, with ligands from within 5 Å. What stays behind was only relaxed, so a value is an upper bound, and can jump by several eV between members with the atom that was within reach and how well its hole heals. All the methods share those structures, so their agreement doesn't make such a jump a trend in etching. None has been checked against a measurement. RPBE, rev-vdW-DF2 and HSE06 are single points on the r²SCAN+rVV10 structures and lattice, and of those only rev-vdW-DF2 has dispersion. The cell keeps the untreated lattice, so a modified layer can be strained. Energies have no zero-point, thermal or spin–orbit terms, and none is a barrier."], "members": [{"member": "1.7 per nm², or 1/4 for each (1×1) cell of the unreconstructed face", "note": "Bonds cut: 3 Si–Si, 1 Si–Cl and 2 Si–F. It had none of its 2 ligands, and took 2 from other atoms. With the rest in its lowest known form it would be 4.97 eV in r²SCAN+rVV10.", "r²SCAN+rVV10": 5.13, "RPBE": 4.11, "rev-vdW-DF2": 4.32, "HSE06": 4.87}, {"member": "3.4 per nm², or 1/2 for each (1×1) cell of the unreconstructed face", "note": "Bonds cut: 3 Si–Si and 1 Si–F. It had 1 of its 2 ligands, and took 1 from other atoms.", "r²SCAN+rVV10": 5.29, "RPBE": 4.24, "rev-vdW-DF2": 4.75, "HSE06": 5.06}, {"member": "5.1 per nm², or 3/4 for each (1×1) cell of the unreconstructed face", "note": "Bonds cut: 3 Si–Si and 1 Si–F. It had 1 of its 2 ligands, and took 1 from other atoms.", "r²SCAN+rVV10": 4.94, "RPBE": 3.75, "rev-vdW-DF2": 4.16, "HSE06": 4.68}, {"member": "6.8 per nm², or 1 for each (1×1) cell of the unreconstructed face", "note": "Bonds cut: 3 Si–Si and 1 Si–F. It had 1 of its 2 ligands, and took 1 from other atoms.", "r²SCAN+rVV10": 4.92, "RPBE": 3.71, "rev-vdW-DF2": 4.12, "HSE06": 4.66}], "agreement": {"margin": 0.03, "all methods": {"on_each_member's_sign": {"agree": 4, "disagree": 0}, "on_each_pair's_order": {"agree": 5, "disagree": 0, "too_close_to_tell": 1}}, "RPBE against r²SCAN+rVV10": {"on_each_member's_sign": {"agree": 4, "disagree": 0}, "on_each_pair's_order": {"agree": 5, "disagree": 0, "too_close_to_tell": 1}, "mean_difference": -1.12, "mean_absolute_difference_as_percent_of_the_mean_size": 22.0, "mean_absolute_difference_in_changes_between_members_as_percent_of_their_mean_size": 54.6}, "rev-vdW-DF2 against r²SCAN+rVV10": {"on_each_member's_sign": {"agree": 4, "disagree": 0}, "on_each_pair's_order": {"agree": 5, "disagree": 0, "too_close_to_tell": 1}, "mean_difference": -0.732, "mean_absolute_difference_as_percent_of_the_mean_size": 14.4, "mean_absolute_difference_in_changes_between_members_as_percent_of_their_mean_size": 63.8}, "HSE06 against r²SCAN+rVV10": {"on_each_member's_sign": {"agree": 4, "disagree": 0}, "on_each_pair's_order": {"agree": 5, "disagree": 0, "too_close_to_tell": 1}, "mean_difference": -0.253, "mean_absolute_difference_as_percent_of_the_mean_size": 5.0, "mean_absolute_difference_in_changes_between_members_as_percent_of_their_mean_size": 6.9}}}, {"quantity": "the energy to take off SiF₄(g), in eV", "methods_and_checks": ["r²SCAN+rVV10. Each value is one local removal from the lowest structure that a search found, with ligands from within 5 Å. What stays behind was only relaxed, so a value is an upper bound, and can jump by several eV between members with the atom that was within reach and how well its hole heals. All the methods share those structures, so their agreement doesn't make such a jump a trend in etching. None has been checked against a measurement. RPBE, rev-vdW-DF2 and HSE06 are single points on the r²SCAN+rVV10 structures and lattice, and of those only rev-vdW-DF2 has dispersion. The cell keeps the untreated lattice, so a modified layer can be strained. Energies have no zero-point, thermal or spin–orbit terms, and none is a barrier."], "members": [{"member": "3.4 per nm², or 1/2 for each (1×1) cell of the unreconstructed face", "note": "Bonds cut: 3 Si–Si, 1 Si–Cl and 4 Si–F. It had none of its 4 ligands, and took 4 from other atoms. With the rest in its lowest known form it would be 4.34 eV in r²SCAN+rVV10.", "r²SCAN+rVV10": 4.96, "RPBE": 4.09, "rev-vdW-DF2": 4.32, "HSE06": 4.8}, {"member": "5.1 per nm², or 3/4 for each (1×1) cell of the unreconstructed face", "note": "Bonds cut: 3 Si–Si and 3 Si–F. It had 1 of its 4 ligands, and took 3 from other atoms.", "r²SCAN+rVV10": 4.29, "RPBE": 3.36, "rev-vdW-DF2": 3.81, "HSE06": 4.17}, {"member": "6.8 per nm², or 1 for each (1×1) cell of the unreconstructed face", "note": "Bonds cut: 3 Si–Si and 3 Si–F. It had 1 of its 4 ligands, and took 3 from other atoms.", "r²SCAN+rVV10": 4.25, "RPBE": 3.32, "rev-vdW-DF2": 3.76, "HSE06": 4.15}], "agreement": {"margin": 0.03, "all methods": {"on_each_member's_sign": {"agree": 3, "disagree": 0}, "on_each_pair's_order": {"agree": 2, "disagree": 0, "too_close_to_tell": 1}}, "RPBE against r²SCAN+rVV10": {"on_each_member's_sign": {"agree": 3, "disagree": 0}, "on_each_pair's_order": {"agree": 3, "disagree": 0}, "mean_difference": -0.91, "mean_absolute_difference_as_percent_of_the_mean_size": 20.2, "mean_absolute_difference_in_changes_between_members_as_percent_of_their_mean_size": 8.5}, "rev-vdW-DF2 against r²SCAN+rVV10": {"on_each_member's_sign": {"agree": 3, "disagree": 0}, "on_each_pair's_order": {"agree": 3, "disagree": 0}, "mean_difference": -0.537, "mean_absolute_difference_as_percent_of_the_mean_size": 11.9, "mean_absolute_difference_in_changes_between_members_as_percent_of_their_mean_size": 22.5}, "HSE06 against r²SCAN+rVV10": {"on_each_member's_sign": {"agree": 3, "disagree": 0}, "on_each_pair's_order": {"agree": 2, "disagree": 0, "too_close_to_tell": 1}, "mean_difference": -0.127, "mean_absolute_difference_as_percent_of_the_mean_size": 2.8, "mean_absolute_difference_in_changes_between_members_as_percent_of_their_mean_size": 8.5}}}]}